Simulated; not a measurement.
{"formula": "KHg(CN)2I", "space_group": "Cmcm", "property": "orbital make-up of the electronic states", "method": {"name": "r²SCAN+rVV10, with Löwdin's projections of the states", "program": "our DFT code", "known_error": "In our tests on 61 crystals, our DFT code and VASP agreed within 0.05 eV on a centre and 1 point on a share nine times in ten, but another choice of orbitals often changes a share by 10 to 60% of itself, and typically moves a centre by 0.1 eV, or by 0.3 for an early metal's d and 0.7 for a metal's p."}, "notes": ["Our DFT code projects the states on free atoms' orbitals, made orthogonal by Löwdin's method, and our own script averages over energy, so counts and shares are approximate.", "A shell's centre is the mean energy of the middle 80% of its filled states, over all its element's atoms, and its marks are the means around their 10% and 90% points. Its count includes its share of the bonds, so a formally empty shell has one too.", "What a shell has below the lowest energy that is counted, as in the 2s bands of N, O and F, is left out, so its count can be short.", "Energies are from the valence-band top, and states are counted down to −12 eV, or −17 for K 3p and Hg 5d. A shell may have gaps between its marks, so its centre is a mean and needn't be a level. Weight in a distant band can pull a mark far out, and the centre too.", "The shares of the highest filled and the lowest empty state are means over any states that are degenerate with them. Those within 0.3 eV can differ, since a flatter band nearby can outweigh that state.", "The rest of the states lies in shells that aren't named, such as most elements' outer s, or in no orbital, as between the atoms. At the lowest empty state it is so large that the named shells are a poor description. Most metals' empty p shells aren't projected on, so their neighbours' counts and shares take in part of that weight.", "These states are calculated without spin–orbit coupling, which would split Hg 5d and I 5p.", "The remaining notes are on the crystal's structure and ground state.", "The gap in r²SCAN+rVV10 is typically 20 to 30% too narrow, by our tests.", "With spin–orbit coupling a gap in r²SCAN+rVV10 is usually too narrow, so it needn't be nearer the real one than the gap without."], "values": {"filled_shells": {"K 3p": {"electrons_per_atom": 6.0, "centre_eV": -12.62, "lower_mark_eV": -12.7, "upper_mark_eV": -12.6}, "Hg 5d": {"electrons_per_atom": 9.8, "centre_eV": -6.8, "lower_mark_eV": -8.7, "upper_mark_eV": -5.4}, "C 2p": {"electrons_per_atom": 2.7, "centre_eV": -4.33, "lower_mark_eV": -8.5, "upper_mark_eV": -3.2}, "N 2p": {"electrons_per_atom": 3.5, "centre_eV": -3.75, "lower_mark_eV": -5.2, "upper_mark_eV": -3.1}, "I 5p": {"electrons_per_atom": 5.7, "centre_eV": -1.06, "lower_mark_eV": -2.7, "upper_mark_eV": -0.4}}, "shares_within_0.3_eV_of_the_valence_band_top_percent": {"I 5p": 77, "Hg 5d": 8, "C 2p": 4, "N 2p": 2, "the rest": 8}, "shares_within_0.3_eV_of_the_conduction_band_bottom_percent": {"C 2p": 32, "N 2p": 27, "I 5p": 2, "the rest": 39}, "shares_of_the_highest_filled_state_percent": {"I 5p": 71, "Hg 5d": 10, "C 2p": 6, "N 2p": 2, "the rest": 11}, "shares_of_the_lowest_empty_state_percent": {"C 2p": 30, "N 2p": 26, "I 5p": 2, "the rest": 41}}, "structure": {"cell": {"a": 4.394, "b": 15.98, "c": 9.542}, "sites": [["K", "4c", 0, 0.2373, 0.25], ["Hg", "4a", 0, 0, 0], ["C", "8f", 0, 0.1231, 0.5563], ["N", "8f", 0, 0.1934, 0.5857], ["I", "4c", 0, 0.553, 0.25]], "relaxed_in": "r²SCAN+rVV10", "starting_structure": "a calculated one from the Materials Project"}, "ground_state": {"method": "r²SCAN+rVV10", "program": "our DFT code", "energy_above_hull_meV_per_atom": 368, "magnetic_order": "none"}, "notes_on_the_results": {"notes": ["The highest energy at which K 3p holds most of the states is −12.52 eV, and the next band begins 0.85 eV above that."]}, "run_times": {"this_property": ["Our DFT code, r²SCAN+rVV10 single point with density of states (14 atoms, 108 k-points, 1,014-point k-mesh for the density of states): 30 s on 16 vCPUs (AMD EPYC)."]}}